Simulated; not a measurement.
{"material": "amorphous SiO₂/largely crystalline HfO₂ with an oxide layer of 75% Ga and 25% Be", "family": "dipole layers between amorphous silica and largely crystalline hafnia", "design": {"dopant": "Be", "codopant": "Ga", "share": 75}, "added_cations_1e14_per_cm2": {"Be": 1.81, "Ga": 5.44}, "method": "Learned potentials made this structure. NEP89 quenched the two films, and PET-MAD relaxed them, and then, with every mass set to 25 u, melted the middle of the stack at 5000 K, held it at 3200 K for 4.5 ps, cooled it to 1400 K in 9 ps and then to 100 K, and relaxed it. r²SCAN at 500 eV (PAW, Γ point, dipole correction) then relaxed it for up to 12 steps, towards 0.12 eV/Å. Atoms tagged 0 stayed where the potentials put them, and those tagged 2 moved as one body. The undoped stacks' and crystalline oxides' values were calculated beforehand in the DFT code, with the same PAW files. A threshold shift is the vacuum step of a blank, which is the same stack with a layer of HfO₂, less this stack's.", "check_against_measurements": "This method missed its check: for six elements, differences between mean shifts were 0.32 V off, where 0.25 was allowed and predicting no change gives 0.44. That supports a large change's direction, and not its size. The other quantities are unchecked. No measured shift was compared for Be. No measured shift was compared for Ga.", "limits": "There is no silicon channel, gate metal or fixed charge, and the layer was put at the interface by hand. The potentials have no explicit long-range electrostatics. PET-MAD's energies favour large dipoles more than r²SCAN's do, so it probably exaggerates differences between layers. The slab's free faces can set its gap. The melt's height is fixed by an assumed volume for each oxide, which the added thickness mostly repeats.", "note": "This is one small glass. Its step scatters from glass to glass by 0.6 to 1.2 V, depending on the layer, so only the mean of many is a prediction. A state's shares are as the DFT code divides it among the atoms, and another division would give other shares.", "zero_of_the_shifts": "The blank only adds HfO₂ to HfO₂, which should shift nothing, yet its vacuum step lies 0.26 ± 0.05 V from that of the stack with no layer, for an unknown cause. So the zero of these shifts is unsure by about that much, and those from the blank were mostly more negative than the measured ones.", "threshold_shift_of_all_cells_V": {"mean": 0.163, "standard_error": 0.08, "cells": 128, "mean_from_the_stack_with_no_layer": 0.428}, "r2SCAN": {"vacuum_step_hafnia_less_silica_eV": -2.26, "slab_gap_eV": 4.149, "highest_filled_state_shares": {"Si": 0.03, "O": 0.95, "Hf": 0.0, "Be": 0.0, "Ga": 0.01}, "lowest_empty_state_shares": {"Si": 0.01, "O": 0.57, "Hf": 0.28, "Be": 0.01, "Ga": 0.13}, "threshold_shift_V": 0.66, "largest_force_left_eV_per_angstrom": 0.11, "dopants": {"Be": {"effective_coordination_number": 2.9, "oxygen_bond_angstrom": 1.54, "share_of_its_oxygens_on_Si": 0.33, "share_of_its_oxygens_on_Hf": 0.83}, "Ga": {"effective_coordination_number": 4.31, "oxygen_bond_angstrom": 1.891, "share_of_its_oxygens_on_Si": 0.36, "share_of_its_oxygens_on_Hf": 0.76}}, "Si_O_Si_bridges": 41, "oxygens_on_one_Si": 14, "O_O_bonds": 0}, "structure_from_the_learned_potentials": {"cell_angstrom": [10.5, 10.5, 28.0], "elements": "Si Si Si Si O Si O O O O O O O O Si O Si O O O O Si Si O Si O Si Si O Si O Si O O Si O O Si Si O Si O O O Si O Si O O O O O O O O Si O O O Si O O O O O O Si O O O Si O O O O Hf Hf Hf O O Hf O Hf O Hf O O Hf O O Hf Hf O O Hf Hf O O Hf Hf O O O O Hf O O Hf O Hf O O Hf O O O O O O O Hf O O O O Hf Hf O O O O O Hf Hf O O O O O O O O Hf Hf O O O O O Be O Ga Ga Ga Ga O Ga O O O O Ga Be", "tags": "1011010101001010100110011001000000101001000111001101111100101101010111101222222221111221111221211111112211122121212122121112112122111222121222221111111111111111111", "positions_angstrom": [[3.0, 0.069, 14.394], [0.029, 0.477, 6.087], [1.804, 6.276, 12.832], [1.272, 0.932, 9.681], [0.359, 4.674, 5.448], [8.992, 2.255, 10.862], [9.82, 3.483, 7.47], [7.636, 1.289, 10.973], [0.684, 6.24, 7.658], [4.13, 1.868, 17.468], [0.181, 1.954, 5.436], [3.672, 9.9, 7.739], [10.023, 7.312, 10.15], [10.15, 7.222, 5.459], [4.657, 3.843, 9.365], [7.643, 7.976, 5.537], [10.332, 6.069, 9.072], [6.54, 6.491, 7.335], [8.519, 3.264, 5.167], [5.794, 0.172, 9.247], [5.626, 5.945, 14.272], [5.299, 6.483, 8.347], [2.772, 0.63, 7.138], [3.194, 1.657, 14.459], [6.086, 1.273, 10.453], [7.267, 3.893, 7.389], [9.726, 9.904, 8.608], [1.929, 4.447, 10.794], [4.418, 3.445, 7.839], [9.18, 8.419, 5.964], [9.658, 9.838, 5.288], [4.358, 3.107, 6.268], [4.987, 6.878, 5.256], [2.139, 1.494, 8.366], [7.787, 2.949, 14.997], [1.559, 10.446, 6.296], [4.998, 0.884, 11.613], [0.732, 6.16, 6.028], [6.57, 6.749, 5.747], [5.274, 8.025, 8.865], [3.713, 6.039, 5.919], [9.44, 8.628, 7.583], [3.912, 6.239, 7.523], [2.632, 5.685, 14.065], [4.652, 9.5, 9.008], [2.437, 5.847, 11.422], [8.556, 4.02, 8.344], [9.779, 0.637, 7.532], [5.668, 2.771, 10.006], [9.628, 8.989, 12.428], [2.232, 6.563, 5.526], [10.368, 1.635, 10.172], [5.358, 5.323, 9.468], [7.607, 7.959, 11.561], [8.45, 3.306, 9.755], [9.037, 8.384, 10.914], [7.074, 5.351, 5.096], [8.817, 5.601, 8.667], [9.333, 2.852, 12.313], [9.993, 3.36, 5.859], [0.651, 4.885, 9.853], [2.294, 0.921, 10.936], [3.708, 4.437, 5.571], [0.743, 9.94, 9.244], [3.584, 1.677, 6.179], [1.543, 3.446, 11.995], [7.146, 3.866, 5.765], [3.179, 3.813, 10.005], [3.78, 9.413, 10.372], [8.77, 9.614, 9.871], [3.585, 0.084, 11.461], [5.812, 2.971, 5.534], [8.143, 6.787, 14.141], [0.642, 6.612, 22.851], [7.646, 6.612, 22.844], [4.146, 10.493, 21.373], [5.895, 2.658, 22.474], [7.645, 10.495, 21.375], [5.895, 4.128, 21.081], [9.397, 6.657, 20.888], [9.394, 2.657, 22.48], [4.16, 0.217, 19.299], [2.405, 1.12, 18.618], [7.66, 0.402, 19.159], [4.05, 3.964, 17.814], [5.896, 6.656, 20.888], [9.396, 4.128, 21.09], [9.739, 5.814, 14.908], [9.258, 3.206, 18.41], [1.463, 9.984, 14.77], [5.525, 6.902, 18.698], [7.646, 5.243, 21.371], [7.641, 3.805, 22.901], [9.732, 5.57, 16.968], [0.645, 5.245, 21.376], [4.926, 1.83, 15.491], [2.416, 5.28, 17.188], [4.27, 3.793, 15.796], [0.681, 4.003, 17.36], [9.5, 1.232, 18.698], [6.472, 2.267, 14.335], [0.661, 5.333, 19.209], [2.392, 1.408, 20.891], [2.394, 9.381, 21.09], [7.563, 9.577, 16.679], [0.654, 0.296, 19.29], [6.329, 0.708, 16.82], [0.643, 10.495, 21.376], [5.897, 1.405, 20.891], [1.374, 8.526, 16.496], [2.391, 6.659, 20.893], [3.256, 10.0, 12.917], [4.145, 5.244, 21.372], [4.077, 5.393, 19.336], [4.147, 6.61, 22.846], [5.266, 5.73, 17.176], [9.394, 9.38, 21.085], [4.146, 3.803, 22.899], [2.248, 3.137, 18.512], [5.896, 9.377, 21.084], [5.802, 1.25, 18.708], [2.443, 10.015, 17.334], [8.136, 4.448, 14.355], [0.644, 1.363, 22.851], [4.247, 10.168, 15.419], [4.074, 5.805, 15.356], [2.395, 2.657, 22.476], [7.546, 9.373, 14.765], [7.644, 9.054, 22.901], [0.642, 9.055, 22.902], [8.454, 8.109, 17.833], [3.726, 7.786, 18.597], [9.501, 6.708, 18.663], [2.394, 7.908, 22.478], [4.146, 9.052, 22.9], [0.645, 3.805, 22.904], [7.636, 5.594, 19.07], [7.645, 1.362, 22.85], [0.834, 7.67, 18.202], [4.144, 1.361, 22.845], [2.395, 4.13, 21.087], [9.394, 1.408, 20.894], [5.895, 7.906, 22.474], [9.394, 7.906, 22.474], [7.236, 3.404, 16.457], [0.055, 7.762, 15.115], [3.1, 7.722, 15.988], [1.767, 7.861, 12.758], [0.53, 1.918, 17.114], [9.938, 1.354, 16.089], [9.297, 0.168, 16.936], [0.547, 8.816, 13.577], [2.32, 6.475, 18.856], [4.096, 9.037, 17.008], [7.579, 4.003, 18.098], [0.351, 4.062, 15.144], [0.228, 3.636, 13.21], [0.241, 5.664, 13.087], [9.091, 2.013, 15.049], [5.93, 3.236, 18.669], [5.841, 8.589, 17.473], [7.881, 8.394, 13.316], [7.08, 5.651, 14.153]]}, "structure_after_r2SCAN": {"cell_angstrom": [10.5, 10.5, 28.0], "elements": "Si Si Si Si O Si O O O O O O O O Si O Si O O O O Si Si O Si O Si Si O Si O Si O O Si O O Si Si O Si O O O Si O Si O O O O O O O O Si O O O Si O O O O O O Si O O O Si O O O O Hf Hf Hf O O Hf O Hf O Hf O O Hf O O Hf Hf O O Hf Hf O O Hf Hf O O O O Hf O O Hf O Hf O O Hf O O O O O O O Hf O O O O Hf Hf O O O O O Hf Hf O O O O O O O O Hf Hf O O O O O Be O Ga Ga Ga Ga O Ga O O O O Ga Be", "tags": "1011010101001010100110011001000000101001000111001101111100101101010111101222222221111221111221211111112211122121212122121112112122111222121222221111111111111111111", "positions_angstrom": [[2.865, 0.174, 14.247], [0.029, 0.477, 6.087], [1.606, 6.474, 12.599], [1.263, 0.93, 9.674], [0.359, 4.674, 5.448], [8.971, 2.244, 10.834], [9.82, 3.483, 7.47], [7.617, 1.283, 10.966], [0.684, 6.24, 7.658], [3.83, 2.089, 17.238], [0.181, 1.954, 5.436], [3.672, 9.9, 7.739], [9.959, 7.345, 10.12], [10.15, 7.222, 5.459], [4.658, 3.853, 9.358], [7.643, 7.976, 5.537], [10.316, 6.092, 9.056], [6.54, 6.491, 7.335], [8.519, 3.264, 5.167], [5.786, 0.177, 9.234], [5.435, 6.106, 13.99], [5.299, 6.483, 8.347], [2.772, 0.63, 7.138], [3.034, 1.769, 14.174], [6.068, 1.273, 10.439], [7.267, 3.893, 7.389], [9.726, 9.904, 8.608], [1.927, 4.499, 10.745], [4.418, 3.445, 7.839], [9.18, 8.419, 5.964], [9.658, 9.838, 5.288], [4.358, 3.107, 6.268], [4.987, 6.878, 5.256], [2.139, 1.494, 8.366], [7.514, 3.193, 14.739], [1.559, 10.446, 6.296], [4.98, 0.861, 11.59], [0.732, 6.16, 6.028], [6.57, 6.749, 5.747], [5.286, 8.027, 8.859], [3.713, 6.039, 5.919], [9.44, 8.628, 7.583], [3.912, 6.239, 7.523], [2.367, 6.03, 13.93], [4.656, 9.495, 8.991], [2.396, 5.94, 11.31], [8.556, 4.02, 8.344], [9.779, 0.637, 7.532], [5.649, 2.773, 10.016], [9.408, 9.119, 12.318], [2.232, 6.563, 5.526], [10.359, 1.634, 10.161], [5.366, 5.325, 9.469], [7.474, 7.959, 11.421], [8.43, 3.302, 9.748], [8.913, 8.403, 10.821], [7.074, 5.351, 5.096], [8.817, 5.601, 8.667], [9.319, 2.851, 12.277], [9.993, 3.36, 5.859], [0.616, 4.9, 9.842], [2.273, 0.913, 10.943], [3.708, 4.437, 5.571], [0.727, 9.932, 9.269], [3.584, 1.677, 6.179], [1.548, 3.543, 11.984], [7.146, 3.866, 5.765], [3.18, 3.841, 9.998], [3.764, 9.402, 10.338], [8.691, 9.652, 9.802], [3.572, 0.06, 11.429], [5.812, 2.971, 5.534], [7.918, 7.003, 14.042], [0.31, 6.801, 22.611], [7.314, 6.801, 22.604], [3.813, 10.682, 21.133], [5.562, 2.847, 22.234], [7.313, 10.684, 21.135], [5.563, 4.317, 20.841], [9.065, 6.846, 20.648], [9.062, 2.846, 22.24], [3.832, 0.404, 19.04], [2.06, 1.327, 18.369], [7.332, 0.577, 18.944], [3.733, 4.175, 17.564], [5.564, 6.845, 20.648], [9.064, 4.318, 20.85], [9.53, 5.99, 14.657], [8.9, 3.38, 18.132], [1.305, 10.123, 14.556], [5.251, 7.087, 18.491], [7.313, 5.432, 21.131], [7.309, 3.994, 22.661], [9.431, 5.751, 16.716], [0.313, 5.434, 21.136], [4.699, 2.072, 15.265], [2.11, 5.503, 16.984], [3.97, 4.013, 15.55], [0.389, 4.19, 17.121], [9.16, 1.421, 18.482], [6.22, 2.481, 14.068], [0.331, 5.512, 18.983], [2.06, 1.598, 20.651], [2.062, 9.57, 20.85], [7.257, 9.783, 16.471], [0.322, 0.502, 19.069], [6.101, 0.984, 16.607], [0.311, 10.684, 21.137], [5.565, 1.594, 20.651], [1.18, 8.647, 16.261], [2.059, 6.848, 20.653], [3.271, 9.94, 12.882], [3.813, 5.433, 21.132], [3.782, 5.583, 19.099], [3.814, 6.799, 22.606], [4.987, 5.948, 16.945], [9.062, 9.569, 20.845], [3.814, 3.992, 22.659], [1.949, 3.343, 18.278], [5.564, 9.566, 20.844], [5.481, 1.459, 18.477], [2.101, 10.192, 17.137], [7.941, 4.635, 14.03], [0.312, 1.552, 22.611], [4.032, 10.387, 15.379], [3.909, 6.03, 15.104], [2.063, 2.846, 22.237], [7.225, 9.568, 14.564], [7.311, 9.243, 22.661], [0.31, 9.244, 22.662], [8.181, 8.302, 17.583], [3.434, 7.981, 18.433], [9.201, 6.89, 18.406], [2.062, 8.097, 22.238], [3.813, 9.241, 22.66], [0.313, 3.994, 22.664], [7.309, 5.794, 18.825], [7.313, 1.551, 22.61], [0.547, 7.835, 17.962], [3.812, 1.55, 22.606], [2.063, 4.319, 20.848], [9.062, 1.597, 20.654], [5.563, 8.095, 22.234], [9.062, 8.095, 22.234], [6.863, 3.754, 16.13], [-0.107, 7.898, 14.868], [2.947, 7.926, 15.809], [1.488, 8.043, 12.366], [0.25, 2.091, 16.927], [9.64, 1.545, 15.921], [8.989, 0.353, 16.729], [0.394, 8.983, 13.36], [2.016, 6.667, 18.626], [3.811, 9.263, 16.942], [7.252, 4.223, 17.804], [0.176, 4.233, 14.979], [0.159, 3.775, 13.09], [0.066, 5.792, 12.856], [8.794, 2.264, 14.944], [5.635, 3.441, 18.41], [5.572, 8.84, 17.386], [7.653, 8.575, 13.147], [6.898, 5.842, 13.892]]}, "run_times": ["melt and quench of 2 cells with the learned potential PET-MAD, 64 runs (163 atoms): 2,956 to 6,486 s each on 4 vCPUs (AMD EPYC).", "r²SCAN relaxation, 128 runs (163 atoms): 114 to 1,093 s each on 16 vCPUs (AMD EPYC, Intel Xeon).", "HSE06 single point, 4 runs (163 atoms): 380 to 1,127 s each on 16 vCPUs (AMD EPYC, Intel Xeon)."]}